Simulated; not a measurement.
{"formula": "Pd5Se", "space_group": "Cmmm", "property": "orbital make-up of the electronic states", "method": {"name": "r²SCAN, with Löwdin's projections of the states", "program": "our DFT code", "known_error": "In our tests on 61 crystals, our DFT code and VASP agreed within 0.05 eV on a centre and 1 point on a share nine times in ten, but another choice of orbitals often changes a share by 10 to 60% of itself, and typically moves a centre by 0.1 eV, or by 0.3 for an early metal's d and 0.7 for a metal's p."}, "notes": ["Our DFT code projects the states on free atoms' orbitals, made orthogonal by Löwdin's method, and our own script averages over energy, so counts and shares are approximate.", "A shell's centre is the mean energy of the middle 80% of its filled states, over all its element's atoms, and its marks are the means around their 10% and 90% points. Its count includes its share of the bonds, so a formally empty shell has one too.", "Energies are from the Fermi level, and states are counted down to −12 eV, or −17 for Se 4p. A shell may have gaps between its marks, so its centre is a mean and needn't be a level. Weight in a distant band can pull a mark far out, and the centre too.", "Densities of states are of both spins, and are converged to about 5%, except beside narrow peaks and in dips. Those at the Fermi level are averaged over about 0.1 eV, so beside a steep edge they take in its tail.", "The rest of the states lies in shells that aren't named, such as most elements' outer s, or in no orbital, as between the atoms. Most metals' empty p shells aren't projected on, so their neighbours' counts and shares take in part of that weight.", "These states are calculated without spin–orbit coupling, which would split Se 4p."], "caution": "The crystal's structure or ground state is in some doubt; see the notes after the results.", "structure": {"cell": {"a": 4.541, "b": 8.9, "c": 4.556}, "sites": [["Pd", "2a", 0, 0, 0], ["Pd", "4i", 0, 0.3389, 0], ["Pd", "4j", 0, 0.1585, 0.5], ["Se", "2c", 0.5, 0, 0.5]], "relaxed_in": "r²SCAN", "starting_structure": "a calculated one from the Alexandria database"}, "values": {"filled_shells": {"Pd 4d": {"electrons_per_atom": 9.3, "centre_eV": -2.56, "lower_mark_eV": -4.6, "upper_mark_eV": -0.8}, "Se 4p": {"electrons_per_atom": 4.1, "centre_eV": -5.36, "lower_mark_eV": -6.7, "upper_mark_eV": -1.2}}, "states_at_the_fermi_level_per_eV_per_atom": 0.75, "mean_states_per_eV_per_atom_in_ranges_from_the_fermi_level": {"−1.5 to 0 eV": 1.68, "−0.3 to 0 eV": 0.75, "0 to 0.3 eV": 0.68, "0 to 1.5 eV": 0.45}, "shares_at_the_fermi_level_percent": {"Pd 4d": 78, "Se 4p": 11, "the rest": 11}, "states_at_the_fermi_level_per_eV_per_atom_of_its_element": {"Pd 4d": 0.71, "Se 4p": 0.51}}, "ground_state": {"method": "r²SCAN", "program": "our DFT code", "energy_above_hull_meV_per_atom": 98, "magnetic_order": "none"}, "notes_on_the_results": {"notes": ["Within 1.5 eV of the Fermi level the density of states, per eV and atom and averaged over about 0.1 eV, is highest (3.01) at −1.15 eV. It stays above half of that from −1.83 to −0.73 eV, which reaches beyond those 1.5 eV. Within 1.5 eV of the Fermi level it is lowest (0.14) at the upper end of that range.", "The remaining notes are on the crystal's structure and ground state.", "Another structure of this formula, one from Alexandria in space group Cm, lies 50 meV per atom below the crystal."]}, "run_times": {"this_property": ["Our DFT code, r²SCAN single point with density of states (6 atoms, 648 k-points, 3,840-point k-mesh for the density of states): 18 s on 16 vCPUs (AMD EPYC)."]}}